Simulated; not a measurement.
{"formula": "ZrOSCl6", "space_group": "P2_1/c", "property": "Bader charges", "method": {"name": "r²SCAN+rVV10, with Bader's analysis of the density", "program": "our DFT code", "known_error": "In our tests on over 100 crystals, our DFT code's and VASP's mean charges of an element differed by 0.01 e in the median, and by about 0.3 e at most, in perchlorates, where our DFT code's match a calculation with all the electrons."}, "notes": ["Sites are numbered by element in the order of the structure's list, and are given only where an element's atoms differ by 0.05 e or more.", "A Bader charge is not an oxidation state: in a salt it's usually smaller, and in an alloy it also counts how the atoms share the space.", "Our own script averages the atoms' charges, and gives any maximum of the density on a bond between two like atoms of a non-metal or metalloid to those atoms.", "The remaining notes are on the crystal's structure and ground state.", "A real form can lie above another if it is made at high pressure or temperature. DFT can also misrank two forms, as r²SCAN puts rutile above anatase, and hcp Co above bcc.", "Another structure of this formula may hold other molecules, as an isomer does, and then isn't a form of the same compound.", "In a crystal of molecules, the gap in r²SCAN+rVV10 was typically 35 to 45% narrower than by G₀W₀ in our tests."], "caution": "The crystal's structure or ground state is in some doubt; see the notes after the results.", "values": {"mean_charges_e": {"Zr": 2.46, "O": -1.33, "S": 1.73, "Cl": -0.48}, "charges_of_unlike_sites_e": {"Cl1": -0.66, "Cl2": -0.6, "Cl3": -0.2, "Cl4": -0.6, "Cl5": -0.21, "Cl6": -0.59}, "mean_basin_volumes_Å3": {"Zr": 11.7, "O": 15.8, "S": 13.1, "Cl": 31.3}}, "structure": {"cell": {"a": 7.037, "b": 23.563, "c": 6.645, "beta": 115.11}, "sites": [["Zr", "4e", 0.1588, 0.0703, 0.0027], ["O", "4e", 0.1727, 0.5952, 0.7372], ["S", "4e", 0.3394, 0.6297, 0.9042], ["Cl", "4e", 0.0396, 0.5243, 0.2874], ["Cl", "4e", 0.1769, 0.1575, 0.1892], ["Cl", "4e", 0.2236, 0.6561, 0.1254], ["Cl", "4e", 0.2752, 0.1033, 0.7386], ["Cl", "4e", 0.3314, 0.7067, 0.753], ["Cl", "4e", 0.477, 0.0299, 0.256]], "relaxed_in": "r²SCAN+rVV10", "starting_structure": "a measured one from the Crystallography Open Database"}, "ground_state": {"method": "r²SCAN+rVV10", "program": "our DFT code", "energy_above_hull_meV_per_atom": 14, "magnetic_order": "none"}, "notes_on_the_results": {"notes": ["The basins leave out 8% of the cell, where the density is under 0.001 electrons per bohr³.", "The remaining notes are on the crystal's structure and ground state.", "The crystal's relaxation moved far from the starting structure.", "Its cell's b ends 9% longer than in the measured structure from which it began, which is beyond the usual error.", "The crystal lies 14 meV per atom above another structure of this formula, one from the Materials Project in space group P2_1/c too but with its atoms arranged differently."]}, "run_times": {"this_property": ["Our DFT code, r²SCAN+rVV10 single point with Bader charges (36 atoms, 40 k-points): 38 s on 16 vCPUs (AMD EPYC)."]}}